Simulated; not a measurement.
{"formula": "InSbTe3", "space_group": "P2_1/m", "property": "Seebeck coefficient against doping and temperature", "of": {"carriers": "holes"}, "method": {"name": "Boltzmann equation at a constant relaxation time, on HSE06's bands with spin–orbit coupling, as our own script fitted them to its levels and r²SCAN's", "program": "The DFT code and BoltzTraP2 26.3.1", "known_error": "In our tests on five undoped semimetals at 300 K, it had the wrong sign in two, and missed the measured coefficients by 8 to 79 μV/K, while it gave another, Fe₂VAl, a false gap of about 1 eV. In later tests with the DFT code on ScAs and WSi₂, whose bands overlap by over 1 eV, it had the right signs, and missed their small coefficients by up to 7 μV/K. Our only test on a doped crystal whose bands overlap by over 0.1 eV in r²SCAN was Cu₃SbSe₄, which is really a semiconductor, and there it missed measured coefficients by up to 370 μV/K."}, "notes": ["BoltzTraP2 interpolated the bands from 737 k-points that symmetry leaves distinct, and misses further points near the edges by about 2 meV.", "Each mass is that of one parabolic band with as many holes and the same conductivity or Seebeck coefficient. Those are of the holes alone, and count the undoped crystal's own among them.", "The values without an axis are for grains of all orientations side by side. In so low a symmetry the axes are the conductivity's principal ones, which are found anew at each doping and temperature.", "While one sign of carrier conducts, the coefficient depends on how the relaxation time changes with energy, and not on its length. The second set of values has scattering in proportion to the density of states, which in doped crystals missed measurements by more, nearly always falling short, and sometimes had the wrong sign. Among undoped semimetals it had the measured sign in CoSi, NbP, NbAs, TaAs and ScAs, but on r²SCAN's bands not in Fe₂VAl.", "Doping only moves the Fermi level in the static crystal's bands, which is crude at 10²¹ per cm³. Phonon drag and polarons are left out, and whether the crystal can be so doped or so heated isn't calculated."], "caution": "Some of these results are doubtful; see the notes after them.", "structure": {"cell": {"a": 7.307, "b": 4.265, "c": 10.374, "beta": 89.34}, "sites": [["In", "2e", 0.0833, 0.25, 0.1871], ["Sb", "2e", 0.4122, 0.25, 0.8083], ["Te", "2e", 0.0808, 0.25, 0.6554], ["Te", "2e", 0.4186, 0.25, 0.3479], ["Te", "2e", 0.7631, 0.25, -0.0044]], "relaxed_in": "r²SCAN+rVV10", "starting_structure": "a calculated one from the Alexandria database"}, "values": {"net_doping_per_cm3": [1e+18, 1e+19, 1e+20, 1e+21], "seebeck_coefficient_microvolt_per_K": {"300 K": [-6, 0, 42, 43], "600 K": [-19, -14, 37, 70], "900 K": [-45, -41, 0, 84]}, "seebeck_coefficient_with_scattering_by_density_of_states_microvolt_per_K": {"300 K": [-112, -113, -69, 21], "600 K": [-76, -80, -104, 7], "900 K": [-52, -54, -74, -32]}, "seebeck_coefficient_by_axis_microvolt_per_K": {"best conducting": {"300 K": [-8, 1, 54, 29], "600 K": [-32, -26, 46, 52], "900 K": [-54, -50, -10, 99]}, "second": {"300 K": [-21, -15, 34, 61], "600 K": [-41, -35, 21, 90], "900 K": [-66, -62, -13, 68]}, "third": {"300 K": [31, 27, 24, 41], "600 K": [57, 59, 45, 67], "900 K": [17, 21, 41, 83]}}, "conductivity_over_relaxation_time_1e18_per_ohm_m_s": {"300 K": [8.5, 8.5, 9.8, 36], "600 K": [12, 12, 12, 34], "900 K": [17, 17, 16, 33]}, "conductivity_over_relaxation_time_by_axis_1e18_per_ohm_m_s": {"best conducting": {"300 K": [12, 12, 14, 48], "600 K": [15, 15, 15, 44], "900 K": [21, 21, 19, 40]}, "second": {"300 K": [9.3, 9.2, 9.8, 40], "600 K": [14, 14, 13, 40], "900 K": [20, 20, 19, 39]}, "third": {"300 K": [4.7, 4.8, 5.4, 20], "600 K": [6.5, 6.6, 7.7, 19], "900 K": [9.7, 9.7, 10, 19]}}, "undoped_seebeck_coefficient_microvolt_per_K": {"300 K": -6, "600 K": -20, "900 K": -46}, "undoped_seebeck_coefficient_with_scattering_by_density_of_states_microvolt_per_K": {"300 K": -112, "600 K": -75, "900 K": -52}, "undoped_seebeck_coefficient_by_axis_microvolt_per_K": {"best conducting": {"300 K": -9, "600 K": -33, "900 K": -54}, "second": {"300 K": -22, "600 K": -41, "900 K": -67}, "third": {"300 K": 31, "600 K": 57, "900 K": 16}}, "undoped_conductivity_over_relaxation_time_1e18_per_ohm_m_s": {"300 K": 8.6, "600 K": 12, "900 K": 17}, "undoped_conductivity_over_relaxation_time_by_axis_1e18_per_ohm_m_s": {"best conducting": {"300 K": 12, "600 K": 15, "900 K": 21}, "second": {"300 K": 9.4, "600 K": 14, "900 K": 21}, "third": {"300 K": 4.7, "600 K": 6.5, "900 K": 9.7}}, "undoped_carriers_of_each_sign_per_cm3": {"300 K": 3.6e+19, "600 K": 6e+19, "900 K": 1e+20}, "fermi_level_below_the_valence_band_top_eV": {"300 K": [0.02, 0.03, 0.07, 0.24], "600 K": [-0.01, 0.0, 0.04, 0.23], "900 K": [-0.04, -0.03, 0.01, 0.21]}, "conductivity_mass_in_electron_masses": {"300 K": [0.4, 0.4, 0.45, 0.78], "600 K": [0.52, 0.53, 0.56, 0.83], "900 K": [0.66, 0.66, 0.68, 0.9]}, "seebeck_mass_in_electron_masses": {"300 K": [0.92, 0.92, 0.95, 1.5], "600 K": [1.1, 1.1, 1.1, 1.3], "900 K": [1.2, 1.2, 1.2, 1.2]}, "highest_power_factor_over_relaxation_time_1e10_W_per_m_K2_s": {"300 K": 8.3, "600 K": 18, "900 K": 23}, "doping_at_that_power_factor_per_cm3": {"300 K": 6e+20, "600 K": 7e+20, "900 K": 1e+21}, "seebeck_coefficient_at_that_power_factor_microvolt_per_K": {"300 K": 59, "600 K": 82, "900 K": 84}, "overlap_of_these_bands_eV": 0.12}, "ground_state": {"method": "r²SCAN+rVV10", "program": "dft", "energy_above_hull_meV_per_atom": 13, "magnetic_order": "none"}, "notes_on_the_results": {"notes": ["The bands are r²SCAN's, corrected by a fit to HSE06's own levels at 62 k-points. Near the edges the fit misses a point that is left out of it by about 17 meV, on average.", "The bands have an overlap of 0.12 eV, against an overlap of 0.18 eV in r²SCAN with spin–orbit coupling. A narrow gap or an overlap can change much with the method, and these results with it. HSE06 was made self-consistent on a thin k-mesh, which can widen a narrow gap by about 0.05 eV.", "Within 0.3 eV of their top, the valence bands have maxima at a point near k = (0.46, 0.08, 0.03) (2 valleys) and at a point near k = (0.08, 0.19, 0.36) (4 valleys, 0.13 eV lower). Here k is in the reciprocal axes of the conventional cell. Near the conduction band's bottom the fit misses one of HSE06's own levels by 31 meV. Valleys with a barrier of under 15 meV between them count as one.", "If the real crystal has a gap, even HSE06 may leave it too narrow or closed, since the structure was relaxed without one, which can move the bonds that set it.", "The undoped crystal's own electrons and holes change the coefficient by 10 μV/K or more up to 10²⁰ per cm³ at 300 K, up to 10²⁰ at 600 K and up to 10²¹ at 900 K, and the second set's often at heavier doping and lower temperature too. Those values, of which some even have their sign reversed, hang on the overlap, and on giving electrons and holes the same relaxation time.", "The undoped values hang on the overlap, and the coefficient above all on the assumption that electrons and holes have the same relaxation time.", "The highest power factor is sought among the dopings of 10¹⁷ to 10²¹ per cm³ that give the coefficient the carriers' own sign, and leave the Fermi level within 0.5 eV of the overlap. At 900 K it is still rising at one of those limits. At 300, 600 and 900 K its coefficient is under 100 μV/K in size, so the carriers' own conduction of heat would leave a poor thermoelectric.", "The remaining notes are on the crystal's structure and ground state.", "The crystal's relaxation moved far from the starting structure.", "The ground state's bands, in r²SCAN+rVV10, touch or overlap only slightly, and that functional can close a real gap."]}, "run_times": {"this_property": ["r²SCAN single point, 2 runs (10 atoms): 8 s (36 k-points) and 20 s (120 k-points) on 4 vCPUs (AMD EPYC).", "r²SCAN single point (10 atoms, 280 k-points): 7 s on 16 vCPUs (AMD EPYC).", "r²SCAN single point with band energies, 3 runs (10 atoms, 144 k-points): from 10 s (bands at 19 k-points) to 17 s (bands at 222 k-points) on 16 vCPUs (AMD EPYC), summing to 38 s.", "r²SCAN+SOC single point with band energies, 14 runs (10 atoms, 168 k-points): from 27 s (bands at 8 k-points) to 73 s (bands at 87 k-points) on 16 vCPUs (AMD EPYC), summing to 12 min.", "Gaussian-process model of a hybrid's correction to the bands, 5 runs: 2 s each on 4 vCPUs (AMD EPYC), summing to 10 s.", "HSE06+SOC single point with band energies, 5 runs (10 atoms, 18 k-points, light settings): from 63 s to 83 s (both of those: bands at 12 k-points) on 32 vCPUs (AMD EPYC), summing to 6.0 min.", "BoltzTraP2, band interpolation and Boltzmann transport (10 atoms, 7 bands, 737 irreducible k-points): 19 s on 4 vCPUs (AMD EPYC).", "BoltzTraP2, band interpolation and search for valleys (10 atoms, 7 bands, 737 irreducible k-points): 17 s on 4 vCPUs (AMD EPYC).", "Together these used 6.6 vCPU-hours."]}}